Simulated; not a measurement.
{"formula": "ErRu2P2", "space_group": "I4/mmm", "property": "Bader charges", "method": {"name": "r²SCAN, with Bader's analysis of the density", "program": "our DFT code", "known_error": "In our tests on ten compounds of lanthanides with 4f in the core, our DFT code's charge on the lanthanide was 0.03 to 0.08 e higher than VASP's, and no other element's differed by more."}, "notes": ["A Bader charge is not an oxidation state: in a salt it's usually smaller, and in an alloy it also counts how the atoms share the space.", "Our own script averages the atoms' charges, and gives any maximum of the density on a bond between two like atoms of a non-metal or metalloid to those atoms.", "Electrons between the atoms, as in an electride, count as an atom's unless the density has a maximum there.", "The remaining notes are on the crystal's structure and ground state.", "Er is calculated as trivalent, with its 4f electrons held in the core, so their moment and levels are left out. Its PAW file is pslibrary's, regenerated with an added f projector that was set by agreement with VASP."], "structure": {"cell": {"a": 4.023, "c": 9.444}, "sites": [["Er", "2a", 0, 0, 0], ["Ru", "4d", 0, 0.5, 0.25], ["P", "4e", 0, 0, 0.3757]], "relaxed_in": "r²SCAN", "starting_structure": "a calculated one from the Materials Project"}, "values": {"mean_charges_e": {"Er": 1.69, "Ru": -0.34, "P": -0.51}, "mean_basin_volumes_Å3": {"Er": 14.6, "Ru": 15.9, "P": 15.0}}, "ground_state": {"method": "r²SCAN", "program": "our DFT code", "energy_above_hull_meV_per_atom": 0, "magnetic_order_without_4f_moments": "none"}, "run_times": {"this_property": ["Our DFT code, r²SCAN single point with Bader charges (5 atoms, 1,152 k-points): 16 s on 4 vCPUs (AMD EPYC)."]}}